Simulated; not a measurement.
{"formula": "AcMnTeO6", "space_group": "Cc", "property": "orbital make-up of the electronic states", "method": {"name": "r²SCAN+U (U = 1.7 eV on Mn), with Löwdin's projections of the states", "program": "our DFT code", "known_error": "In our tests on eleven compounds of Cr to Ni, VASP's U, which acts on other orbitals than our DFT code's, gave the d states 1 to 9 points more of the valence edge, in one made the lowest empty state another band's, and moved the d states' centre up by up to 0.4 eV and the anion's p down by up to 0.6 in the five where those were compared, while another choice of orbitals often changes a share by 10 to 60% of itself."}, "notes": ["Our DFT code projects the states on free atoms' orbitals, made orthogonal by Löwdin's method, and our own script averages over energy, so counts and shares are approximate.", "A shell's centre is the mean energy of the middle 80% of its filled states, over all its element's atoms, and its marks are the means around their 10% and 90% points. Its count includes its share of the bonds, so a formally empty shell has one too.", "What a shell has below the lowest energy that is counted, as in the 2s bands of N, O and F, is left out, so its count can be short.", "Energies are from the valence-band top, and states are counted down to −12 eV, or −17 for Te 5s. A shell may have gaps between its marks, so its centre is a mean and needn't be a level. Weight in a distant band can pull a mark far out, and the centre too.", "The U lowers the filled states of the shell that it acts on and raises the empty ones, so these figures depend on its size.", "The shares of the highest filled and the lowest empty state are means over any states that are degenerate with them. Those within 0.3 eV can differ, since a flatter band nearby can outweigh that state.", "The rest of the states lies in shells that aren't named, such as most elements' outer s, or in no orbital, as between the atoms. Most metals' empty p shells aren't projected on, so their neighbours' counts and shares take in part of that weight.", "The d shell of Ac is wide enough to take in part of the neighbours' states, so its weight in the filled states can be too high.", "The f shell of Ac is empty in the free atom, so its count is mixed in from other states, and its weight in the filled states depends much on the projection.", "These states are calculated without spin–orbit coupling, which would split Te 5p.", "The remaining notes are on the crystal's structure and ground state.", "In our tests on oxides, the gap in r²SCAN with a U missed measured ones by 0.5 eV on average, and was about as often too wide as too narrow.", "r²SCAN+U can choose the wrong magnetic order, or give one to a crystal that really has none."], "caution": "The crystal's structure or ground state is in some doubt; see the notes after the results.", "structure": {"cell": {"a": 5.166, "b": 9.216, "c": 10.743, "beta": 91.03}, "sites": [["Mn", "4a", 0, 0.1645, 0], ["Ac", "4a", 0.0026, 0.4982, 0.7503], ["Te", "4a", 0.4969, 0.3325, 0.9994], ["O", "4a", 0.1126, 0.0232, 0.3869], ["O", "4a", 0.1756, 0.316, 0.4051], ["O", "4a", 0.183, 0.3046, 0.8993], ["O", "4a", 0.2864, 0.1798, 0.6096], ["O", "4a", 0.3098, 0.1918, 0.1009], ["O", "4a", 0.3677, 0.4959, 0.0938]], "relaxed_in": "r²SCAN+U (U = 1.7 eV on Mn)", "starting_structure": "a guess, made by putting other elements into another crystal's structure, and relaxing or resizing it with learned potentials"}, "values": {"filled_shells": {"Mn 3d": {"electrons_per_atom": 4.9, "centre_eV": -3.87, "lower_mark_eV": -6.1, "upper_mark_eV": -1.2}, "Ac 6d": {"electrons_per_atom": 0.9, "centre_eV": -4.14, "lower_mark_eV": -6.8, "upper_mark_eV": -2.3}, "Ac 5f": {"electrons_per_atom": 0.4, "centre_eV": -3.48, "lower_mark_eV": -6.3, "upper_mark_eV": -2.0}, "Te 5s": {"electrons_per_atom": 0.7, "centre_eV": -10.21, "lower_mark_eV": -11.6, "upper_mark_eV": -9.5}, "Te 5p": {"electrons_per_atom": 1.2, "centre_eV": -6.47, "lower_mark_eV": -6.9, "upper_mark_eV": -4.7}, "O 2p": {"electrons_per_atom": 4.9, "centre_eV": -3.59, "lower_mark_eV": -6.4, "upper_mark_eV": -1.9}}, "shares_within_0.3_eV_of_the_valence_band_top_percent": {"O 2p": 55, "Mn 3d": 39, "Ac 6d": 2, "Ac 5f": 1, "the rest": 4}, "shares_within_0.3_eV_of_the_conduction_band_bottom_percent": {"Mn 3d": 53, "O 2p": 37, "Ac 6d": 2, "Te 5p": 1, "Ac 5f": 1, "the rest": 6}, "shares_of_the_highest_filled_state_percent": {"O 2p": 58, "Mn 3d": 37, "Ac 5f": 1, "Ac 6d": 1, "the rest": 3}, "shares_of_the_lowest_empty_state_percent": {"Mn 3d": 55, "O 2p": 33, "Ac 6d": 2, "Te 5p": 2, "Ac 5f": 1, "the rest": 7}, "other_spins_edge_below_the_valence_band_top_eV": 1.74, "other_spins_edge_above_the_conduction_band_bottom_eV": 0.85, "top_and_bottom_have_opposite_spins": false}, "ground_state": {"method": "r²SCAN+U", "program": "our DFT code", "energy_above_hull_meV_per_atom": 0, "magnetic_order": "ferromagnetic", "kind_of_order_is_decided_in_this_method": false}, "notes_on_the_results": {"notes": ["The remaining notes are on the crystal's structure and ground state.", "The magnetic order is undecided, since the lowest states are too close to rank with confidence.", "The electrons with a U may settle in several states, and this is the lowest that a search found in this cell."]}, "run_times": {"this_property": ["Our DFT code, r²SCAN+U single point with density of states (18 atoms, 108 k-points, 864-point k-mesh for the density of states, spin-polarised): 4.8 min on 16 vCPUs (Intel Xeon)."]}}